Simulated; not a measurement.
{"formula": "Sr2PaP3", "space_group": "C2/m", "property": "effective masses", "method": {"name": "r²SCAN+rVV10 without spin–orbit coupling or phonons, as the bare bands' conductivity masses, averaged over each edge's carriers at 300 K", "program": "The DFT code and BoltzTraP2 26.3.1", "known_error": "We have no test on f bands, whose masses depend strongly on the functional."}, "notes": ["A carrier's mass is the harmonic mean over directions.", "The distance to the next band is the least at one k-point, among the states within 0.1 eV of the edge.", "In reality an actinide's 5f bands are much changed by spin–orbit coupling and by correlation, which are left out, so the figures for any edge that is made of them are only a rough guide.", "Coordinates of k are in the reciprocal axes of the conventional cell.", "The remaining notes are on the crystal's structure and ground state.", "Few compounds of Pa have been made, so a missing competing phase is likelier than usual.", "The gap in r²SCAN+rVV10 is typically 20 to 30% too narrow, by our tests."], "caution": "Some of these results are doubtful; see the notes after them.", "values": {"electron_mass_mₑ": 0.71, "electron_masses_by_direction_mₑ": {"at 2° from [101]": 0.48, "along b": 0.67, "at 2° from [10−1]": 1.6}, "electron_density_of_states_mass_mₑ": 0.81, "effective_density_of_conduction_states_at_300_K_per_cm3": 1.8e+19, "conduction_bottom_at": "zone-boundary point k = (0, 1, 0)", "distance_to_the_next_conduction_band_eV": 0.22, "hole_mass_mₑ": 2.4, "hole_masses_by_direction_mₑ": {"at 7° from a": 1.9, "along b": 2.6, "at 7° from the normal to the ab plane": 3.1}, "hole_density_of_states_mass_mₑ": 7.0, "effective_density_of_valence_states_at_300_K_per_cm3": 4.7e+20, "valence_top_at": "Γ", "distance_to_the_next_valence_band_eV": 0.0}, "structure": {"cell": {"a": 7.295, "b": 12.633, "c": 7.352, "beta": 109.41}, "sites": [["Sr", "2a", 0, 0, 0], ["Sr", "2d", 0, 0.5, 0.5], ["Sr", "4g", 0, 0.3387, 0], ["Pa", "4h", 0, 0.1677, 0.5], ["P", "4i", 0.2136, 0, 0.7194], ["P", "8j", 0.2461, 0.1802, 0.2807]], "relaxed_in": "r²SCAN+rVV10", "starting_structure": "a calculated one from the Alexandria database"}, "ground_state": {"method": "r²SCAN+rVV10", "program": "dft", "energy_above_hull_meV_per_atom": 0, "magnetic_order": "none"}, "notes_on_the_results": {"notes": ["With spin–orbit coupling the valence top is at a point near k = (0.5, 0.42, −0.42), so the holes' masses may differ from these."]}, "run_times": {"this_property": ["r²SCAN+rVV10 single point with band energies, 6 runs (12 atoms, 32 k-points): from 16 s (bands at 60 k-points) to 38 s (bands at 320 k-points) on 16 vCPUs (Intel Xeon), summing to 2.2 min.", "BoltzTraP2, band interpolation and Boltzmann transport (12 atoms, 10 bands, 651 irreducible k-points): 59 s on 4 vCPUs (AMD EPYC).", "Together these used 39 vCPU-minutes."]}}